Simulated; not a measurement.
{"formula": "CaWON2", "space_group": "P1", "property": "effective masses", "method": {"name": "r²SCAN without spin–orbit coupling or phonons, as the bare bands' conductivity masses, averaged over each edge's carriers at 300 K", "program": "The DFT code and BoltzTraP2 26.3.1", "known_error": "In our tests against HSE06 with spin–orbit coupling, r²SCAN's mean masses were 8% off for the electrons of 12 semiconductors and 13% off for the holes of nine, which were mostly too light."}, "notes": ["A carrier's mass is the harmonic mean over directions.", "The distance to the next band is the least at one k-point, among the states within 0.1 eV of the edge.", "Coordinates of k are in the reciprocal axes of the conventional cell."], "structure": {"cell": {"a": 5.516, "b": 5.533, "c": 9.632, "alpha": 74.29, "beta": 73.61, "gamma": 60.7}, "sites": [["Ca", "1a", 0, 0, 0], ["Ca", "1a", 0.2383, 0.2488, 0.2526], ["Ca", "1a", 0.4919, 0.49, 0.4991], ["Ca", "1a", 0.7449, 0.7788, 0.7348], ["W", "1a", 0.0939, 0.1504, 0.6344], ["W", "1a", 0.3542, 0.3984, 0.8727], ["W", "1a", 0.6291, 0.6328, 0.1173], ["W", "1a", 0.8778, 0.8561, 0.3672], ["O", "1a", 0.0791, 0.9032, 0.5303], ["O", "1a", 0.5181, 0.0271, 0.5312], ["O", "1a", 0.5618, 0.3766, 0.0441], ["O", "1a", 0.7846, 0.2494, 0.3019], ["N", "1a", 0.0203, 0.4843, 0.0339], ["N", "1a", 0.2112, 0.3155, 0.7521], ["N", "1a", 0.232, 0.717, 0.255], ["N", "1a", 0.2987, 0.7505, 0.7863], ["N", "1a", 0.487, 0.9447, 0.992], ["N", "1a", 0.6839, 0.8099, 0.2595], ["N", "1a", 0.7647, 0.2073, 0.7671], ["N", "1a", 0.9605, 0.4802, 0.502]], "relaxed_in": "r²SCAN", "starting_structure": "a calculated one from the Open Quantum Materials Database"}, "values": {"electron_mass_mₑ": 0.73, "electron_masses_by_direction_mₑ": {"at 13° from a": 0.41, "at 15° from [10−1]": 0.64, "at 15° from the normal to the ac plane": 6.7}, "electron_density_of_states_mass_mₑ": 1.2, "effective_density_of_conduction_states_at_300_K_per_cm3": 3.2e+19, "conduction_bottom_at": "Γ", "distance_to_the_next_conduction_band_eV": 0.57, "hole_mass_mₑ": 1.1, "hole_masses_by_direction_mₑ": {"at 25° from the normal to the bc plane": 0.64, "at 25° from the normal to the ac plane": 0.86, "along [111]": 16}, "hole_density_of_states_mass_mₑ": 2.2, "effective_density_of_valence_states_at_300_K_per_cm3": 8.4e+19, "valence_top_at": "zone-boundary point k = (0.5, 0.5, 0)", "distance_to_the_next_valence_band_eV": 0.42}, "ground_state": {"method": "r²SCAN", "program": "dft", "energy_above_hull_meV_per_atom": 0, "magnetic_order": "none"}, "notes_on_the_results": {"notes": ["The remaining notes are on the crystal's structure and ground state.", "At its size, the gap in r²SCAN is typically 20 to 40% too narrow, by our tests, and can be under half the real one."]}, "run_times": {"this_property": ["r²SCAN single point with band energies, 5 runs (20 atoms, 32 k-points): from 26 s (bands at 306 k-points) to 54 s (bands at 320 k-points) on 16 vCPUs (AMD EPYC), summing to 2.8 min.", "BoltzTraP2, band interpolation and Boltzmann transport (20 atoms, 3 bands, 660 irreducible k-points): 8 s on 4 vCPUs (AMD EPYC).", "Together these used 46 vCPU-minutes."]}}